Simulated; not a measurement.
{"formula": "Co2FePaO6", "space_group": "R3", "property": "effective masses", "method": {"name": "r²SCAN+U without spin–orbit coupling or phonons, as the bare bands' conductivity masses, averaged over each edge's carriers at 300 K", "program": "The DFT code and BoltzTraP2 26.3.1"}, "notes": ["A carrier's mass is the harmonic mean over directions.", "The distance to the next band is the least at one k-point, among the states within 0.1 eV of the edge.", "A density-of-states mass is that of one band with both spins which would hold as many carriers.", "The moments are held in their order, which a real crystal may have lost at 300 K. Another order, even of nearly the same energy, can halve or double a heavy mass.", "These masses can depend strongly on the U, and with the same U two codes differed by a quarter in one of our tests. Real carriers in such a crystal may hop as small polarons, which are left out.", "In reality an actinide's 5f bands are much changed by spin–orbit coupling and by correlation, which are left out, so the figures for any edge that is made of them are only a rough guide.", "Coordinates of k are in the reciprocal axes of the conventional cell.", "The remaining notes are on the crystal's structure and ground state.", "Few compounds of Pa have been made, so a missing competing phase is likelier than usual.", "In our tests on oxides, the gap in r²SCAN with a U missed measured ones by 0.5 eV on average, and was about as often too wide as too narrow.", "r²SCAN+U can choose the wrong magnetic order, or give one to a crystal that really has none."], "caution": "Some of these results are doubtful; see the notes after them.", "values": {"electron_mass_mₑ": 11, "electron_masses_by_direction_mₑ": {"in the ab plane": 12, "along c": 11}, "electron_density_of_states_mass_mₑ": 16, "effective_density_of_conduction_states_at_300_K_per_cm3": 1.6e+21, "conduction_bottom_at": "zone-boundary point k = (0, 0.5, 1)", "distance_to_the_next_conduction_band_of_its_spin_eV": 0.02, "distance_to_the_conduction_bottom_of_the_other_spin_eV": 0.59, "hole_mass_mₑ": 8.1, "hole_masses_by_direction_mₑ": {"in the ab plane": 8.3, "along c": 7.7}, "hole_density_of_states_mass_mₑ": 10, "effective_density_of_valence_states_at_300_K_per_cm3": 8.2e+20, "valence_top_at": "near k = (0, 0, 1.29)", "distance_to_the_next_valence_band_of_its_spin_eV": 0.0, "distance_to_the_valence_top_of_the_other_spin_eV": 0.04}, "structure": {"cell": {"a": 5.313, "c": 14.295}, "sites": [["Co", "3a", 0, 0, 0], ["Co", "3a", 0, 0, 0.5029], ["Fe", "3a", 0, 0, 0.7121], ["Pa", "3a", 0, 0, 0.213], ["O", "9b", 0.0363, 0.3797, 0.2799], ["O", "9b", 0.0261, 0.6789, 0.7765]], "relaxed_in": "r²SCAN+U (U = 2.3 eV on Co and 2.5 eV on Fe)", "starting_structure": "a calculated one from the Alexandria database"}, "ground_state": {"method": "r²SCAN+U", "program": "dft", "energy_above_hull_meV_per_atom": 70, "magnetic_order": "ferrimagnetic"}, "notes_on_the_results": {"notes": ["HSE06 puts the valence top near k = (0.13, 0.38, 1.08), so the holes' masses may differ from these."], "on_the_method": {"known_error": "We have no test on magnets or on bands as narrow as its electrons' and holes', whose masses depend strongly on the functional and the U, and whose real carriers often hop as small polarons."}}, "run_times": {"this_property": ["r²SCAN+U single point with band energies, 7 runs (10 atoms, 392 k-points, spin-polarised): from 17 s (bands at 1 k-point) to 47 s (bands at 303 k-points) on 16 vCPUs, summing to 3.6 min.", "BoltzTraP2, band interpolation and Boltzmann transport (10 atoms, 7 bands, 486 irreducible k-points): 37 s on 4 vCPUs (AMD EPYC).", "Together these used 61 vCPU-minutes."]}}